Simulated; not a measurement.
{"formula": "BaMnS3", "space_group": "C2/c", "property": "relaxed structure and formation energy", "method": {"name": "r²SCAN", "program": "dft", "known_error": "On compounds other than oxides and halides in our tests, it missed measured formation enthalpies by 0.06 eV per atom and volumes by 1.6% on average. Its competing phases and elements may have used any of our builds. Put on one zero, their energies agreed within 0.13 meV per atom in nine of ten, but about one magnetic run in fifty ended in another state."}, "notes": ["A learned potential took the relaxation's first steps, and DFT finished it. No distortion of lower symmetry was looked for, except any that an order of spins or orbitals brings, so the crystal may be unstable against one.", "The hull is built from a list of measured and predicted phases of these elements, in the same method. Most of those were relaxed by a learned potential and then loosely by DFT, which in a few left the potential's cell as it was.", "In our tests the cohesive energies of 22 transition metals missed by 0.4 eV per atom on average, and a compound carries its elements' errors in proportion.", "A label such as S1 counts that element's sites, in the structure's order.", "The formation energy is relative to bcc Ba, antiferromagnetic δ-Mn (lower in r²SCAN than its usual form) and orthorhombic S₈.", "Its gap is called direct or indirect in the zone of the magnetic cell, which is twice as large as the crystal's primitive cell and folds its bands.", "r²SCAN can choose the wrong magnetic order, or give one to a crystal that really has none."], "caution": "Some of these results are doubtful; see the notes after them.", "structure": {"cell": {"a": 6.718, "b": 11.58, "c": 5.799, "beta": 95.71}, "sites": [["Ba", "4e", 0, 0.3317, 0.25], ["Mn", "4a", 0, 0, 0], ["S", "4e", 0, 0.8402, 0.25], ["S", "8f", 0.2393, 0.0787, 0.2778]], "relaxed_in": "r²SCAN", "before_relaxation": {"source": "a calculated one from the Open Quantum Materials Database", "space_group": "C2/c", "cell": {"a": 6.726, "b": 11.602, "c": 5.773, "beta": 95.8}, "sites": [["Ba", "4e", 0, 0.3308, 0.25], ["Mn", "4a", 0, 0, 0], ["S", "4e", 0, 0.8395, 0.25], ["S", "8f", 0.2404, 0.0783, 0.2784]]}}, "values": {"formation_energy_eV_per_atom": -1.482, "energy_above_hull_meV_per_atom": 0, "cohesive_energy_eV_per_atom": 4.31, "band_gap_eV": 0.49, "gap_is_direct": false, "least_direct_gap_eV": 0.5, "density_g_per_cm3": 4.27, "volume_Å3_per_atom": 22.44, "magnetic_order": "antiferromagnetic", "kind_of_order_is_decided_in_this_method": true, "net_moment_μB_per_formula_unit": 0.0, "dimensions_of_bonding": 3, "is_polar": false, "nearest_neighbours_Å": {"Mn–S": 2.34, "Ba–S": 3.27}, "neighbours": {"Ba": "12 S at 3.27 to 3.82 Å [BaS₁₂ anticuboctahedron]", "Mn": "6 S (4 at 2.34 and 2 at 2.35 Å) and 2 Mn at 2.90 Å [MnS₆ octahedron, angles 86 to 94°]", "S1": "2 Mn at 2.35 Å (76° apart) and 4 Ba (2 at 3.36 and 2 at 3.52 Å)", "S2": "2 Mn at 2.34 Å (76° apart) and 4 Ba (3 at 3.27 to 3.37 and 1 at 3.82 Å)"}, "lowest_mixture_of_other_formulas": [{"formula": "BaMnS2", "space_group": "Pnma", "share_of_atoms": 0.533, "formation_energy_eV_per_atom": -1.811, "structure_is_from": "the Materials Project"}, {"formula": "BaS3", "space_group": "P-42_1m", "share_of_atoms": 0.267, "formation_energy_eV_per_atom": -1.282, "structure_is_from": "the Materials Project"}, {"formula": "MnS2", "space_group": "P-3m1", "share_of_atoms": 0.2, "formation_energy_eV_per_atom": -0.782, "structure_is_by_analogy": true}], "energy_above_that_mixture_meV_per_atom": -18}, "notes_on_the_results": {"notes": ["Through its 12 S, Ba shares faces with 8 Ba and 6 Mn, and corners with 6 Ba and 6 Mn. Through its 6 S, Mn shares faces with 6 Ba and 2 Mn, and corners with 6 Ba.", "Another structure of this formula, one from OQMD in space group Pnma, lies 4 meV per atom below the crystal, which counts as a tie, and has nearly the same volume.", "Without a U, the gap in r²SCAN of a compound with moments on an open d shell can be several times too narrow."]}, "run_times": {"relaxation_and_ground_state": ["The learned potential PET-OMat, first guess at the structure, which DFT may not use (10 atoms): 14 s on 4 vCPUs (AMD EPYC).", "r²SCAN single point, 5 runs (10 atoms): from 8 s (80 k-points, light settings) to 16 s (96 k-points, spin-polarised, light settings) on 4 vCPUs (AMD EPYC), summing to 69 s.", "r²SCAN single point, 11 runs (spin-polarised): from 7 s (10 atoms, 80 k-points, light settings) to 19 s (20 atoms, 84 k-points) on 16 vCPUs (AMD EPYC), summing to 1.9 min.", "r²SCAN relaxation, 2 runs (spin-polarised): 15 s (20 atoms, 40 k-points, 5 steps) and 18 s (10 atoms, 192 k-points, 6 steps) on 16 vCPUs (AMD EPYC).", "r²SCAN single point with band energies, 2 runs (20 atoms, 84 k-points, spin-polarised): 20 s (bands at 15 k-points) and 33 s (bands at 122 k-points) on 16 vCPUs (AMD EPYC).", "Together these used 59 vCPU-minutes."]}}